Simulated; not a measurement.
{"formula": "La3Ge", "space_group": "P4_2/n", "property": "a calculation that gave no result", "of": {"calculation": "small strains"}, "method": {"name": "small strains, for the crystal as relaxed in r²SCAN", "program": "The DFT code for the ground state"}, "notes": ["The remaining notes are on the crystal's structure and ground state.", "r²SCAN can give a metal moments that are too large, or that the real one lacks, and can choose the wrong order."], "caution": "The crystal's structure or ground state is in some doubt; see the notes after the results.", "structure": {"origin_choice": 2, "cell": {"a": 12.829, "c": 6.288}, "sites": [["La", "8g", 0.0276, 0.5714, 0.24], ["La", "8g", 0.1106, 0.2206, 0.0225], ["La", "8g", 0.1385, 0.6657, 0.7214], ["Ge", "8g", 0.0466, 0.2072, 0.5308]], "relaxed_in": "r²SCAN", "starting_structure": "a calculated one from the Open Quantum Materials Database"}, "ground_state": {"method": "r²SCAN", "program": "dft", "energy_above_hull_meV_per_atom": 11, "magnetic_order": "ferrimagnetic"}, "notes_on_the_results": {"notes": ["A strained cell's electrons did not reach self-consistency.", "The remaining notes are on the crystal's structure and ground state.", "In its magnetic order, a distortion shifts atoms by up to 0.08 Å, which is averaged out in the structure that is given."]}, "run_times": {"this_calculation": ["r²SCAN relaxation in a fixed cell for the elastic constants, 4 runs (32 atoms, 112 k-points, spin-polarised): from 15 min (4 steps) to 23 min (5 steps) on 16 vCPUs (AMD EPYC), summing to 70 min.", "r²SCAN relaxation in a fixed cell for the elastic constants, with its SCF unconverged, 7 runs (32 atoms, 112 k-points, spin-polarised): 64 min to 3.1 h each on 16 vCPUs (AMD EPYC), summing to 14 h.", "Together these used 239 vCPU-hours."]}}